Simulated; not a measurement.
{"material": "amorphous Ge₂₄Sb₁₅Se₄₂Te₁₉", "family": "infrared chalcogenide glasses", "design": {"base": "Se", "second": "Te", "second_percent": 19, "third": "Ge", "third_percent": 24, "fourth": "Sb", "fourth_percent": 15}, "nominal_atomic_percent": {"Ge": 24.0, "Sb": 15.0, "Se": 42.0, "Te": 19.0}, "method": "One cell of this glass, which learned potentials quenched from the melt and DFT then relaxed. One cell's values scatter about the glass's. The melts were cooled under a load, which was chosen to bring six trial glasses near their measured densities. So fast a quench leaves more disorder than a real glass has, and the composition may really crystallise or unmix. VASP then calculated the cells in r²SCAN+rVV10 at one k-point, without spin. A cell counts as relaxed if no force is over 0.15 eV/Å. A learned potential proposes how the ions follow a strain or a field, and directions in which it slides are pinned. That can leave one cell's modulus a fifth too high. The moduli are Voigt's averages, an upper bound. Neighbours are counted within 0.4 Å of the sum of their covalent radii but not across four-membered rings, and their means are over the atoms. The mean bond length averages each kind of bond's median. The formation energy is from the elements' crystals and molecules, whose runs had their own cutoff and k-meshes, with no correction. The electrons' responses are plain r²SCAN's. The spectrum is of independent electrons on a finer mesh, with the empty bands raised by HSE06's shift. Tauc's line is fitted where α is 100,000 to 400,000 per cm. The index is at 1550 nm, from that spectrum alone. The index leaves out the defects' absorption, below the Tauc gap or under 0.25 eV in r²SCAN. A nearly gapless cell's index can be a fifth from the others'.", "check_against_measurements": {"summary": "Against measurements on chalcogenide films and glasses, this method's mean error, and its root-mean-square error in a change, were: density 3% low and 4% (32 cases, and 1 with no value); Young's modulus 14% low and 20% (32 cases); index 7% high and 11% (18 cases); dielectric constant κ 4% high and 24% (8 cases, and 2 with no value); Tauc gap 22% low and 29% (27 cases). Over amorphous materials of all sorts, they were 1% high and 2% for 50 bond lengths, and 1% high and 13% for 53 coordination numbers. Between like materials the Tauc gap did no better than predicting no change. There were too few cases to judge dielectric constant κ. No formation energy or thermal conductivity was compared.", "properties": {"density": {"bar": "met", "least_change_taken_as_resolved": "10%"}, "Young's modulus": {"bar": "missed, with an error in a change of 20%, against a bar of 13% and 44% for predicting no change", "least_change_taken_as_resolved": "22%"}, "refractive index": {"bar": "missed, with an error in a change of 11%, against a bar of 3.5% and 22% for predicting no change", "least_change_taken_as_resolved": "13%"}, "mean bond length": {"bar": "missed, with an error in a change of 2.7% among films, against a bar of 2% and 22% for predicting no change", "least_change_taken_as_resolved": "4%"}, "mean coordination number": {"bar": "missed, with an error in a change of 13% (15% among films), against a bar of 10% and 69% for predicting no change", "least_change_taken_as_resolved": "17%"}}, "failed": {"Tauc gap, between like materials": "an error in a change of 29%, against a bar of 9% and 24% for predicting no change"}}, "atoms_in_the_cell": {"Ge": 24, "Sb": 14, "Se": 42, "Te": 19}, "density_g_per_cm3": 4.991, "youngs_modulus_gpa": 20.234, "mean_coordination": 2.646, "mean_bond_length_angstrom": 2.543, "formation_energy_ev_per_atom": -0.123, "bulk_modulus_gpa": 16.402, "shear_modulus_gpa": 7.816, "failures": [], "structure_from_the_learned_potential": {"cubic_cell_side_angstrom": 14.466, "positions_angstrom": {"Ge": [[7.888, 2.447, 9.878], [1.303, 11.952, 5.24], [10.02, 3.589, 4.689], [3.593, 7.04, 8.917], [10.094, 0.567, 7.982], [1.431, 13.451, 10.443], [4.141, 4.94, 0.184], [1.635, 2.336, 1.324], [10.163, 9.471, 11.331], [6.24, 11.272, 0.551], [8.105, 0.187, 0.349], [5.36, 1.863, 7.422], [13.302, 5.181, 13.895], [6.516, 8.024, 10.39], [4.696, 12.994, 5.989], [0.689, 9.26, 3.023], [2.143, 0.487, 7.361], [3.829, 10.957, 8.87], [13.524, 10.799, 11.811], [7.738, 5.225, 2.586], [11.291, 12.28, 9.263], [0.422, 5.014, 7.249], [8.059, 11.591, 7.832], [13.285, 12.515, 3.125]], "Sb": [[12.497, 1.891, 2.267], [5.258, 2.593, 4.007], [4.877, 1.085, 13.391], [0.451, 6.094, 1.418], [1.246, 4.568, 11.404], [8.18, 4.337, 6.598], [9.427, 5.979, 10.834], [14.197, 2.389, 10.296], [2.401, 11.184, 13.593], [2.402, 7.888, 5.832], [10.408, 2.865, 12.402], [11.113, 6.563, 7.074], [10.018, 11.973, 0.994], [6.224, 10.628, 4.112]], "Se": [[3.226, 3.979, 2.2], [5.736, 3.268, 9.263], [4.625, 14.106, 8.152], [6.079, 10.199, 9.641], [1.024, 11.615, 2.519], [4.971, 12.131, 2.358], [10.381, 12.548, 7.076], [4.142, 3.485, 12.774], [3.787, 3.072, 6.124], [8.153, 10.077, 1.378], [13.533, 6.807, 8.035], [8.09, 0.156, 9.535], [8.327, 9.394, 6.737], [7.043, 12.934, 13.476], [12.763, 13.948, 1.303], [7.714, 6.532, 8.977], [4.617, 6.766, 11.068], [8.816, 13.794, 2.41], [3.019, 14.119, 4.816], [0.396, 2.109, 3.334], [11.156, 7.78, 9.981], [8.894, 3.148, 2.615], [0.889, 9.393, 12.454], [4.899, 6.957, 7.012], [1.361, 5.493, 5.156], [0.965, 12.852, 8.181], [11.695, 9.929, 13.108], [6.994, 12.883, 5.303], [6.082, 5.077, 4.305], [11.833, 0.034, 9.73], [2.263, 4.969, 8.882], [13.657, 8.326, 1.434], [7.848, 3.293, 12.096], [6.525, 1.9, 0.768], [2.081, 1.265, 10.367], [9.713, 3.586, 8.745], [4.273, 10.651, 5.977], [10.179, 0.625, 13.651], [13.002, 10.6, 9.471], [9.334, 11.536, 10.477], [13.7, 13.402, 5.231], [13.545, 5.997, 11.657]], "Te": [[10.72, 4.958, 14.302], [11.593, 5.717, 4.187], [13.83, 2.678, 7.487], [14.133, 13.256, 12.4], [3.636, 12.393, 11.358], [14.358, 2.709, 13.781], [10.868, 9.219, 6.249], [9.392, 7.178, 3.279], [14.202, 9.289, 5.393], [4.79, 9.574, 13.704], [2.372, 6.733, 13.919], [11.382, 10.757, 3.106], [6.516, 6.055, 0.441], [11.428, 1.42, 4.891], [2.819, 0.146, 0.636], [7.47, 1.598, 5.889], [3.037, 8.135, 3.002], [8.169, 8.184, 12.526], [1.962, 9.023, 8.973]]}}, "structure_relaxed_by_dft": {"cubic_cell_side_angstrom": 14.514, "positions_angstrom": {"Ge": [[7.937, 2.448, 9.885], [1.348, 11.903, 5.062], [10.168, 3.516, 4.578], [3.494, 7.167, 8.961], [10.335, 0.533, 8.232], [1.521, 13.6, 10.48], [4.229, 4.902, 0.446], [1.467, 2.78, 0.951], [10.566, 9.532, 11.491], [6.302, 11.317, 0.573], [8.005, 0.249, 0.406], [5.479, 1.838, 7.323], [13.2, 5.085, 13.832], [6.505, 8.043, 10.403], [4.707, 13.016, 5.999], [0.619, 9.136, 2.97], [2.175, 0.49, 7.343], [3.82, 10.998, 8.859], [13.674, 10.924, 12.163], [7.936, 5.296, 2.561], [11.284, 12.301, 9.615], [0.552, 5.022, 7.249], [8.274, 11.593, 8.028], [13.302, 12.501, 3.038]], "Sb": [[12.471, 1.839, 2.171], [5.392, 2.809, 3.85], [4.722, 1.102, 13.424], [0.355, 5.835, 1.359], [1.062, 4.567, 11.422], [8.355, 4.27, 6.51], [9.335, 5.977, 10.786], [14.084, 2.447, 10.113], [2.545, 11.459, 13.669], [2.363, 7.823, 5.787], [10.369, 2.925, 12.482], [11.302, 6.483, 7.307], [10.02, 12.128, 1.05], [6.25, 10.667, 4.127]], "Se": [[3.382, 4.052, 2.512], [5.762, 3.192, 9.218], [4.661, 14.168, 8.141], [6.077, 10.127, 9.413], [0.959, 11.513, 2.406], [4.979, 12.135, 2.37], [10.635, 12.544, 7.332], [3.955, 3.546, 13.019], [3.878, 3.0, 6.018], [8.188, 10.136, 1.398], [13.751, 6.766, 8.136], [8.227, 0.149, 9.624], [8.466, 9.364, 6.931], [7.014, 13.037, 13.555], [12.726, 13.894, 1.207], [7.467, 6.387, 9.023], [4.472, 7.02, 11.126], [8.705, 13.902, 2.475], [2.955, 14.096, 4.848], [0.321, 2.15, 3.077], [10.966, 7.664, 9.663], [8.898, 3.117, 2.565], [1.076, 9.572, 12.628], [4.743, 6.941, 7.0], [1.453, 5.431, 5.13], [0.976, 12.913, 8.281], [11.906, 10.39, 13.581], [7.001, 12.906, 5.354], [6.37, 5.191, 4.394], [11.969, 14.473, 10.114], [2.312, 4.993, 8.981], [13.703, 8.171, 1.339], [7.777, 3.256, 12.111], [6.421, 1.958, 0.72], [2.003, 1.417, 10.32], [9.802, 3.569, 8.814], [4.277, 10.68, 5.98], [10.12, 0.771, 13.89], [12.947, 10.548, 9.876], [9.292, 11.527, 10.671], [13.855, 13.434, 5.096], [13.513, 6.142, 11.703]], "Te": [[10.603, 5.173, 14.232], [11.779, 5.516, 3.929], [13.984, 2.708, 7.24], [14.441, 13.377, 12.555], [3.748, 12.524, 11.309], [13.754, 2.531, 13.456], [10.904, 9.077, 6.159], [9.585, 7.135, 3.599], [14.131, 9.265, 5.32], [4.871, 9.688, 13.696], [2.416, 6.632, 14.127], [11.339, 10.84, 3.179], [6.61, 6.029, 0.431], [11.443, 1.278, 4.814], [2.684, 0.379, 0.683], [7.664, 1.563, 5.946], [3.065, 8.191, 3.023], [8.166, 8.207, 12.424], [1.855, 9.159, 8.904]]}}, "run_times": ["melt and quench on a learned NEP in LAMMPS, and an anneal on PET-MAD-S 1.6, 6 runs (95 to 101 atoms): 962 to 1,019 s each on 4 vCPUs (AMD EPYC).", "r²SCAN+rVV10 relaxation in VASP, 6 runs (95 to 101 atoms): 416 to 4,413 s each on 16 vCPUs (AMD EPYC, Intel Xeon).", "r²SCAN response to a field in VASP, 4 runs (95 to 101 atoms): 1,569 to 3,709 s each on 16 vCPUs (AMD EPYC).", "r²SCAN+rVV10 force constants in VASP, 4 runs (95 to 101 atoms): 500 to 769 s each on 16 vCPUs (AMD EPYC, Intel Xeon).", "r²SCAN+rVV10 elastic constants in VASP, 6 runs (95 to 101 atoms): 667 to 1,718 s each on 16 vCPUs (AMD EPYC, Intel Xeon).", "HSE06 levels in VASP, 4 runs (95 to 101 atoms): 196 to 283 s each on 16 vCPUs (AMD EPYC).", "r²SCAN optical spectrum in VASP, 4 runs (95 to 101 atoms): 372 to 768 s each on 16 vCPUs (AMD EPYC, Intel Xeon)."]}